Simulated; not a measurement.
{"formula": "Zr5Ru4Al", "space_group": "P4/mmm", "property": "relaxed structure and formation energy", "method": {"name": "r²SCAN", "program": "dft", "known_error": "On alloys and other crystals with few anions or none in our tests, it missed measured formation enthalpies by 0.05 eV per atom and volumes by 1.5% on average. Its competing phases and elements may have used any of our builds. Put on one zero, their energies agreed within 0.13 meV per atom in nine of ten, but about one magnetic run in fifty ended in another state."}, "notes": ["A learned potential took the relaxation's first steps, and DFT finished it. No distortion of lower symmetry was looked for, except any that an order of spins or orbitals brings, so the crystal may be unstable against one.", "The hull is built from a list of measured and predicted phases of these elements, in the same method. Most of those were relaxed by a learned potential and then loosely by DFT, which in a few left the potential's cell as it was.", "In our tests the cohesive energies of 22 transition metals missed by 0.4 eV per atom on average, and a compound carries its elements' errors in proportion.", "The states at the Fermi level are averaged over about 0.1 eV.", "A label such as Zr1 counts that element's sites, in the structure's order.", "The formation energy is relative to ω-Zr (lower in r²SCAN than its usual form), hcp Ru and fcc Al.", "Our list of phases has no other structure of this formula, so none was compared."], "values": {"formation_energy_eV_per_atom": -0.634, "energy_above_hull_meV_per_atom": 53, "cohesive_energy_eV_per_atom": 6.36, "band_gap_eV": 0.0, "states_at_fermi_level_per_eV_per_atom": 0.46, "unenhanced_sommerfeld_coefficient_mJ_per_K2_per_mol_of_atoms": 1.09, "density_g_per_cm3": 8.32, "volume_Å3_per_atom": 17.71, "magnetic_order": "none", "dimensions_of_bonding": 3, "is_polar": false, "nearest_neighbours_Å": {"Zr–Ru": 2.81, "Zr–Al": 2.96}, "neighbours": {"Zr1": "8 Ru at 2.82 Å and 6 Zr (2 at 3.25 and 4 at 3.26 Å)", "Zr2": "8 Ru at 2.82 Å and 6 Zr (1 at 3.23, 1 at 3.25 and 4 at 3.26 Å)", "Zr3": "4 Ru at 2.81 Å, 4 Al at 2.96 Å and 6 Zr (1 at 3.23, 4 at 3.26 and 1 at 3.70 Å)", "Ru1": "8 Zr at 2.82 Å and 6 Ru (1 at 3.24, 1 at 3.25 and 4 at 3.26 Å)", "Ru2": "8 Zr (4 at 2.81 and 4 at 2.82 Å) and 5 Ru (1 at 3.25 and 4 at 3.26 Å)", "Al": "8 Zr at 2.96 Å and 4 Al at 3.26 Å"}, "shortest_distances_of_other_pairs_Å": {"Ru–Al": 3.46}, "lowest_mixture_of_other_formulas": [{"formula": "ZrRu", "space_group": "Pm-3m", "share_of_atoms": 0.76, "formation_energy_eV_per_atom": -0.72, "structure_is_from": "the Materials Project"}, {"formula": "Zr4Al3", "space_group": "P6/mmm", "share_of_atoms": 0.168, "formation_energy_eV_per_atom": -0.512, "structure_is_from": "the Materials Project"}, {"formula": "Zr6Ru5Al7", "space_group": "P6_3/mcm", "share_of_atoms": 0.072, "formation_energy_eV_per_atom": -0.745, "structure_is_by_analogy": true}], "energy_above_that_mixture_meV_per_atom": 53}, "structure": {"cell": {"a": 3.26, "c": 16.661}, "sites": [["Zr", "1a", 0, 0, 0], ["Zr", "2g", 0, 0, 0.1951], ["Zr", "2g", 0, 0, 0.3889], ["Ru", "2h", 0.5, 0.5, 0.0974], ["Ru", "2h", 0.5, 0.5, 0.2924], ["Al", "1d", 0.5, 0.5, 0.5]], "relaxed_in": "r²SCAN", "before_relaxation": {"source": "a calculated one from the Alexandria database", "space_group": "P4/mmm", "cell": {"a": 3.273, "c": 16.774}, "sites": [["Zr", "1a", 0, 0, 0], ["Zr", "2g", 0, 0, 0.1956], ["Zr", "2g", 0, 0, 0.3895], ["Ru", "2h", 0.5, 0.5, 0.0976], ["Ru", "2h", 0.5, 0.5, 0.2931], ["Al", "1d", 0.5, 0.5, 0.5]]}}, "notes_on_the_results": {"notes": ["No lower state came from starting with parallel or opposed spins. The first, coarse run had moments, which died in the relaxation."]}, "run_times": {"relaxation_and_ground_state": ["The learned potential PET-MAD, first guess at the structure, which DFT may not use (10 atoms): 13 s on 4 vCPUs (AMD EPYC).", "r²SCAN single point, 7 runs (10 atoms): from 7 s (256 k-points, light settings) to 20 s (256 k-points, spin-polarised, light settings) on 4 vCPUs (AMD EPYC), summing to 92 s.", "r²SCAN single point, 4 runs (20 atoms, 128 k-points, spin-polarised, light settings): 10 to 17 s each on 16 vCPUs (AMD EPYC), summing to 54 s.", "r²SCAN relaxation, 2 runs (10 atoms, 256 k-points, spin-polarised, 8 steps): 31 to 47 s each on 16 vCPUs.", "r²SCAN single point with band energies (10 atoms, 288 k-points, bands at 141 k-points): 8 s on 16 vCPUs (AMD EPYC).", "Together these used 44 vCPU-minutes."]}}